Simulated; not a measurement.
{"formula": "CsIn(SO4)2", "space_group": "P-3", "property": "electric field gradients and quadrupole couplings", "method": {"name": "r²SCAN", "program": "dft", "known_error": "In our tests on 74 crystals, 83 quadrupole couplings of various elements lay typically 10% from the measured ones, and within 25% four times in five, though small ones can be far off."}, "notes": ["The gradients are for atoms at rest. Vzz is the tensor's principal value of largest size. A coupling is the size of eQVzz/h, for the isotope's tabulated quadrupole moment Q (Stone, IAEA, INDC(NDS)-0833, 2021). A site's number counts its element's sites in the structure's order.", "Spin–orbit coupling is left out, which can move the gradients at and beside In. In our tests it moved some heavy elements' by next to nothing, and Bi's in Bi₂Se₃ by over half.", "The remaining notes are on the crystal's structure and ground state.", "The gap in r²SCAN is typically 20 to 30% too narrow, by our tests."], "values": {"sites": {"Cs": {"Vzz_1e21_V_per_m2": 5.97, "asymmetry": 0.0, "isotope": "133Cs", "quadrupole_coupling_size_MHz": 0.495, "highest_NQR_line_MHz": 0.106}, "In": {"Vzz_1e21_V_per_m2": -1.41, "asymmetry": 0.0, "Vzz_axis": "along c", "isotope": "115In", "quadrupole_coupling_size_MHz": 26.3, "highest_NQR_line_MHz": 4.38}, "S": {"Vzz_1e21_V_per_m2": -2.97, "asymmetry": 0.0, "isotope": "33S", "quadrupole_coupling_size_MHz": 4.99, "highest_NQR_line_MHz": 2.49}, "O1": {"Vzz_1e21_V_per_m2": 12.9, "asymmetry": 0.0, "isotope": "17O", "quadrupole_coupling_size_MHz": 8.01, "highest_NQR_line_MHz": 2.4}, "O2": {"Vzz_1e21_V_per_m2": 14.8, "asymmetry": 0.2, "isotope": "17O", "quadrupole_coupling_size_MHz": 9.17, "highest_NQR_line_MHz": 2.73}}}, "structure": {"cell": {"a": 4.991, "c": 8.946}, "sites": [["Cs", "1a", 0, 0, 0], ["In", "1b", 0, 0, 0.5], ["S", "2d", "1/3", "2/3", 0.3], ["O", "2d", "1/3", "2/3", 0.1377], ["O", "6g", 0.0689, 0.3721, 0.3564]], "relaxed_in": "r²SCAN", "starting_structure": "a calculated one, made by putting other elements into a structure from the Materials Project or the Crystallography Open Database and relaxing it with the learned potential PET-OMat"}, "ground_state": {"method": "r²SCAN", "program": "dft", "energy_above_hull_meV_per_atom": 0, "magnetic_order": "none"}, "notes_on_the_results": {"notes": ["By Löwdin's projections, In's p orbital along the axis of Vzz holds 0.38 electrons, and the two across it 0.36 each on average. These counts move charge from anions to cations, so they compare only between sites with like neighbours, and to about 0.03 electron. In our tests an imbalance of under 0.2 electron followed the gradient poorly."]}, "run_times": {"this_property": ["r²SCAN single point with electric field gradients (12 atoms, 243 k-points): 17 s on 4 vCPUs (Intel Xeon).", "r²SCAN single point (12 atoms, 243 k-points): 19 s on 4 vCPUs (Intel Xeon).", "Together these used 2.4 vCPU-minutes."]}}